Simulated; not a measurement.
{"formula": "Fe4Ni5Pt2", "space_group": "C2/m", "property": "magnetic ground state among collinear orders", "method": {"name": "r²SCAN", "program": "dft", "known_error": "On metals of V to Ni other than oxides and halides in our tests, it told rightly whether a magnet has a net moment or is an antiferromagnet in 82 of 96, made strong magnets' net moments 14% too large on average, and gave moments to 13 of 22 that have no magnetic order. Its competing phases and elements may have used any of our builds. Put on one zero, their energies agreed within 0.13 meV per atom in nine of ten, but about one magnetic run in fifty ended in another state."}, "notes": ["The moments are spins alone, and a site's is that within a sphere whose radius is about 0.4 of its atom's shortest bond.", "A label such as Fe1 counts that element's sites, in the structure's order.", "The values with spin–orbit coupling rest on a further run, with no atom moved and the spins started along c. All the others leave it out.", "Moments that are too large can reverse the polarisation's sign, as they do in iron.", "r²SCAN puts the magnetic metals Cr, Fe and Co too low in energy beside many of their compounds, so one that has been made can seem unstable, most of all where that element is among its competing phases.", "In our tests r²SCAN made most magnetic metals' net moments too large, a few by over half. A weak moment can be several times too large, and even a large one may not be real."], "caution": "Some of these results are doubtful; see the notes after them.", "structure": {"cell": {"a": 13.857, "b": 4.2, "c": 4.592, "beta": 94.99}, "sites": [["Fe", "4i", 0.1909, 0, 0.0805], ["Fe", "4i", 0.4587, 0, 0.7209], ["Ni", "2a", 0, 0, 0], ["Ni", "4i", 0.2877, 0, 0.6068], ["Ni", "4i", 0.3677, 0, 0.1312], ["Pt", "4i", 0.1013, 0, 0.5452]], "relaxed_in": "r²SCAN", "starting_structure": "a calculated one from the Alexandria database"}, "values": {"magnetic_order": "ferromagnetic", "kind_of_order_is_decided_in_this_method": true, "net_moment_μB_per_formula_unit": 16.2, "magnetisation_T": 1.42, "site_moments_μB": {"Fe1": 3.18, "Fe2": 3.06, "Ni1": 0.69, "Ni2": 0.77, "Ni3": 0.8, "Pt": 0.33}, "spin_polarisation_at_fermi_level_percent": -61, "with_spin_orbit": {"sizes_of_spin_moments_μB": {"Fe": {"from": 3.06, "to": 3.18}, "Ni": {"from": 0.69, "to": 0.8}, "Pt": 0.33}, "net_spin_moment_μB_per_formula_unit": 16.19}, "without_it_on_the_same_k_points": {"sizes_of_spin_moments_μB": {"Fe": {"from": 3.06, "to": 3.18}, "Ni": {"from": 0.69, "to": 0.8}, "Pt": 0.33}, "net_spin_moment_μB_per_formula_unit": 16.23}, "list_of_orders": [{"order": "parallel spins", "energy_meV_per_magnetic_atom": 0}, {"order": "spins opposed in all of the Fe2–Fe2 pairs at 2.42 Å, all at 2.71 Å and none of the Fe1–Fe1 pairs at 2.80 Å", "energy_meV_per_magnetic_atom": 46}, {"order": "spins opposed in all of the Fe2–Fe2 pairs at 2.42 Å, none at 2.71 Å and none of the Fe1–Fe1 pairs at 2.80 Å", "energy_meV_per_magnetic_atom": 60}]}, "ground_state": {"method": "r²SCAN", "program": "dft", "energy_above_hull_meV_per_atom": 107}, "notes_on_the_results": {"notes": ["By their coarse meshes of k-points, the list's energies can be several meV off.", "The polarisation is averaged over about 0.1 eV, and is negative since it favours the minority spin.", "This is the lowest state found from 27 collinear starts. The list's distances and energies, per Fe or Ni atom, are from rougher runs with fewer k-points, on the structure relaxed from parallel spins. With the two compared states relaxed and with the full k-points, the best other state lies 40 meV per Fe or Ni atom higher. The list leaves out further states, from +66 up."]}}